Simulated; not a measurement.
{"formula": "Sr2Bi2O5", "space_group": "Ima2", "property": "infrared spectrum", "method": {"name": "r²SCAN, from the harmonic vibrations at Γ and the Born charges", "program": "dft", "known_error": "In our tests of r²SCAN on 200 measured infrared and Raman lines of 41 crystals, half of the frequencies were within 1.6% and nine in ten within 7%, soft ones worst, but no intensity was compared with a measurement."}, "notes": ["By symmetry, the optical modes are 12A2, seen in Raman spectra alone; and 13A1 + 12B1 + 14B2, seen in both Raman and infrared spectra.", "Only a few kinds of bond are examined in naming a mode's motion, so it may also stretch others.", "The lines are at their harmonic, transverse frequencies, and a negative one is imaginary. Stability away from Γ wasn't calculated. Intensities are areas, averaged over directions and for a mole of the formula as it's written. A relative one has the largest as 100, and is null where symmetry forbids the line. Brackets give the direction of the field that is absorbed. Only the main shares of the kinetic energy are given.", "r²SCAN can greatly overstate the polar distortion of a salt of Pb or Bi, and the frequencies and the static permittivity may then be well off.", "The values leave out spin–orbit coupling.", "The remaining notes are on the crystal's structure and ground state.", "With spin–orbit coupling a gap in r²SCAN is usually too narrow, so it needn't be nearer the real one than the gap without."], "caution": "Some of these results are doubtful; see the notes after them.", "values": {"infrared_active_lines": 39, "strongest_line_cm-1": null, "as_calculated_for_the_unstable_structure": {"strongest_line_cm-1": 435, "its_intensity_km_per_mol": 1033, "total_intensity_km_per_mol": 7911, "highest_polar_longitudinal_frequency_cm-1": 602, "lines": [{"frequency_cm-1": -100, "symmetry": "B1 (∥ a)", "relative_intensity": 55, "raman_active": true, "kinetic_energy": "O 84%, Bi 16%"}, {"frequency_cm-1": 45, "symmetry": "B2 (∥ b)", "relative_intensity": 2, "raman_active": true, "kinetic_energy": "Bi 85%"}, {"frequency_cm-1": 57, "symmetry": "A1 (∥ c)", "relative_intensity": 3, "raman_active": true, "kinetic_energy": "Bi 48%, Sr 36%, O 17%"}, {"frequency_cm-1": 62, "symmetry": "B1 (∥ a)", "relative_intensity": 0, "raman_active": true, "kinetic_energy": "Sr 70%, O 19%"}, {"frequency_cm-1": 71, "symmetry": "A2", "relative_intensity": null, "raman_active": true, "kinetic_energy": "Bi 66%, Sr 25%"}, {"frequency_cm-1": 76, "symmetry": "B2 (∥ b)", "relative_intensity": 0, "raman_active": true, "kinetic_energy": "Bi 77%"}, {"frequency_cm-1": 80, "symmetry": "A1 (∥ c)", "relative_intensity": 0, "raman_active": true, "kinetic_energy": "Bi 89%"}, {"frequency_cm-1": 84, "symmetry": "B2 (∥ b)", "relative_intensity": 2, "raman_active": true, "kinetic_energy": "Bi 66%, Sr 26%"}, {"frequency_cm-1": 85, "symmetry": "A2", "relative_intensity": null, "raman_active": true, "kinetic_energy": "Bi 48%, Sr 42%"}, {"frequency_cm-1": 87, "symmetry": "B1 (∥ a)", "relative_intensity": 0, "raman_active": true, "kinetic_energy": "Bi 66%, Sr 29%"}, {"frequency_cm-1": 104, "symmetry": "B1 (∥ a)", "relative_intensity": 2, "raman_active": true, "kinetic_energy": "Sr 67%, Bi 27%"}, {"frequency_cm-1": 105, "symmetry": "A2", "relative_intensity": null, "raman_active": true, "kinetic_energy": "Sr 69%, Bi 21%"}, {"frequency_cm-1": 108, "symmetry": "A1 (∥ c)", "relative_intensity": 23, "raman_active": true, "kinetic_energy": "O 37%, Sr 33%, Bi 30%"}, {"frequency_cm-1": 110, "symmetry": "B1 (∥ a)", "relative_intensity": 8, "raman_active": true, "kinetic_energy": "Bi 58%, O 27%, Sr 16%"}, {"frequency_cm-1": 121, "symmetry": "B2 (∥ b)", "relative_intensity": 4, "raman_active": true, "kinetic_energy": "Sr 72%, Bi 23%"}, {"frequency_cm-1": 126, "symmetry": "A2", "relative_intensity": null, "raman_active": true, "kinetic_energy": "Sr 80%"}, {"frequency_cm-1": 138, "symmetry": "A1 (∥ c)", "relative_intensity": 2, "raman_active": true, "kinetic_energy": "Sr 67%, Bi 28%"}, {"frequency_cm-1": 139, "symmetry": "B2 (∥ b)", "relative_intensity": 0, "raman_active": true, "kinetic_energy": "Sr 71%, O 16%"}, {"frequency_cm-1": 148, "symmetry": "B2 (∥ b)", "relative_intensity": 2, "raman_active": true, "kinetic_energy": "Sr 64%, Bi 28%"}, {"frequency_cm-1": 150, "symmetry": "A1 (∥ c)", "relative_intensity": 4, "raman_active": true, "kinetic_energy": "Sr 50%, O 40%"}, {"frequency_cm-1": 160, "symmetry": "A2", "relative_intensity": null, "raman_active": true, "kinetic_energy": "O 63%, Bi 21%, Sr 16%"}, {"frequency_cm-1": 165, "symmetry": "A2", "relative_intensity": null, "raman_active": true, "kinetic_energy": "Sr 53%, O 34%"}, {"frequency_cm-1": 168, "symmetry": "B2 (∥ b)", "relative_intensity": 17, "raman_active": true, "kinetic_energy": "O 83%"}, {"frequency_cm-1": 178, "symmetry": "B1 (∥ a)", "relative_intensity": 2, "raman_active": true, "kinetic_energy": "Sr 61%, Bi 35%"}, {"frequency_cm-1": 180, "symmetry": "A1 (∥ c)", "relative_intensity": 0, "raman_active": true, "kinetic_energy": "O 62%, Sr 32%"}, {"frequency_cm-1": 194, "symmetry": "B2 (∥ b)", "relative_intensity": 22, "raman_active": true, "kinetic_energy": "O 82%"}, {"frequency_cm-1": 196, "symmetry": "B1 (∥ a)", "relative_intensity": 58, "raman_active": true, "kinetic_energy": "O 84%"}, {"frequency_cm-1": 207, "symmetry": "A1 (∥ c)", "relative_intensity": 9, "raman_active": true, "kinetic_energy": "O 54%, Sr 43%"}, {"frequency_cm-1": 212, "symmetry": "A2", "relative_intensity": null, "raman_active": true, "kinetic_energy": "O 93%"}, {"frequency_cm-1": 230, "symmetry": "B1 (∥ a)", "relative_intensity": 23, "raman_active": true, "kinetic_energy": "O 81%, Sr 19%"}, {"frequency_cm-1": 245, "symmetry": "B2 (∥ b)", "relative_intensity": 25, "raman_active": true, "kinetic_energy": "O 91%"}, {"frequency_cm-1": 272, "symmetry": "A1 (∥ c)", "relative_intensity": 69, "raman_active": true, "kinetic_energy": "O 88%"}, {"frequency_cm-1": 276, "symmetry": "B1 (∥ a)", "relative_intensity": 4, "raman_active": true, "kinetic_energy": "O 96%"}, {"frequency_cm-1": 280, "symmetry": "B2 (∥ b)", "relative_intensity": 38, "raman_active": true, "kinetic_energy": "O 88%"}, {"frequency_cm-1": 284, "symmetry": "A2", "relative_intensity": null, "raman_active": true, "kinetic_energy": "O 93%"}, {"frequency_cm-1": 298, "symmetry": "A1 (∥ c)", "relative_intensity": 57, "raman_active": true, "kinetic_energy": "O 93%"}, {"frequency_cm-1": 299, "symmetry": "A1 (∥ c)", "relative_intensity": 4, "raman_active": true, "kinetic_energy": "O 97%"}, {"frequency_cm-1": 335, "symmetry": "B2 (∥ b)", "relative_intensity": 82, "raman_active": true, "kinetic_energy": "O 97%", "motion": "stretches Bi–O"}, {"frequency_cm-1": 342, "symmetry": "A2", "relative_intensity": null, "raman_active": true, "kinetic_energy": "O 94%"}, {"frequency_cm-1": 348, "symmetry": "B2 (∥ b)", "relative_intensity": 0, "raman_active": true, "kinetic_energy": "O 98%"}, {"frequency_cm-1": 357, "symmetry": "B1 (∥ a)", "relative_intensity": 0, "raman_active": true, "kinetic_energy": "O 96%"}, {"frequency_cm-1": 380, "symmetry": "A1 (∥ c)", "relative_intensity": 37, "raman_active": true, "kinetic_energy": "O 96%", "motion": "stretches Bi–O"}, {"frequency_cm-1": 399, "symmetry": "A2", "relative_intensity": null, "raman_active": true, "kinetic_energy": "O 97%"}, {"frequency_cm-1": 435, "symmetry": "B1 (∥ a)", "relative_intensity": 100, "raman_active": true, "kinetic_energy": "O 92%", "motion": "stretches Bi–O"}, {"frequency_cm-1": 438, "symmetry": "A2", "relative_intensity": null, "raman_active": true, "kinetic_energy": "O 94%", "motion": "stretches Bi–O"}, {"frequency_cm-1": 441, "symmetry": "B2 (∥ b)", "relative_intensity": 57, "raman_active": true, "kinetic_energy": "O 94%", "motion": "stretches Bi–O"}, {"frequency_cm-1": 493, "symmetry": "A1 (∥ c)", "relative_intensity": 0, "raman_active": true, "kinetic_energy": "O 94%", "motion": "stretches Bi–O"}, {"frequency_cm-1": 498, "symmetry": "B1 (∥ a)", "relative_intensity": 0, "raman_active": true, "kinetic_energy": "O 95%", "motion": "stretches Bi–O"}, {"frequency_cm-1": 525, "symmetry": "A1 (∥ c)", "relative_intensity": 36, "raman_active": true, "kinetic_energy": "O 95%", "motion": "stretches Bi–O"}, {"frequency_cm-1": 569, "symmetry": "A2", "relative_intensity": null, "raman_active": true, "kinetic_energy": "O 97%", "motion": "stretches Bi–O"}, {"frequency_cm-1": 571, "symmetry": "B2 (∥ b)", "relative_intensity": 17, "raman_active": true, "kinetic_energy": "O 96%", "motion": "stretches Bi–O"}]}}, "structure": {"cell": {"a": 15.73, "b": 6.331, "c": 6.457}, "sites": [["Sr", "8c", 0.1205, 0.0137, 0], ["Bi", "4a", 0, 0, 0.4674], ["Bi", "4b", 0.25, 0.5129, 0.0379], ["O", "4b", 0.25, 0.2064, 0.9247], ["O", "8c", 0.0456, 0.2093, 0.7039], ["O", "8c", 0.146, 0.6363, 0.8644]], "relaxed_in": "r²SCAN", "starting_structure": "a calculated one from the Alexandria database"}, "ground_state": {"method": "r²SCAN", "program": "dft", "energy_above_hull_meV_per_atom": 121, "magnetic_order": "none"}, "notes_on_the_results": {"notes": ["The second strongest line, at 335 cm⁻¹, is 82% as strong as the strongest, so a small error could make them change places. No line or strength counts as a value, since the structure is unstable.", "The Born charges, as means over directions and each element's atoms, are 2.56 for Sr, 3.74 for Bi and −2.52 for O. A line's dipole needn't follow from the mean Born charges, since their principal values run from 2.41 to 5.16 for Bi and from −4.62 to −1.50 for O.", "An imaginary frequency means that in r²SCAN the crystal would distort along that vibration. Moving the atoms along the vibration at 100i cm⁻¹ would lower the space group to Cc.", "The remaining notes are on the crystal's structure and ground state.", "The crystal lies 121 meV per atom above another structure of this formula, one from the Materials Project in space group Pnma.", "Without spin–orbit coupling, a wide gap in r²SCAN of an oxide of Bi is typically within about 10% of the measured edge of absorption."]}, "run_times": {"this_property": ["r²SCAN DFPT Γ-point phonons, permittivity and Born charges with their ground state (18 atoms, 72 k-points, further k-points of its own for the field's response): 3.2 min on 16 vCPUs (Intel Xeon)."]}}